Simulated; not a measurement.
{"formula": "Fe2PdBr6Cl2", "space_group": "P-3", "property": "a calculation that gave no result", "of": {"calculation": "a fit to the energies of spin orders", "settings": {"transition": "Curie"}}, "method": {"name": "a fit to the energies of spin orders, for the crystal as relaxed in r²SCAN+U+rVV10 (U = 2.5 eV on Fe)", "program": "The DFT code for the ground state"}, "notes": ["The remaining notes are on the crystal's structure and ground state.", "r²SCAN+U+rVV10 can choose the wrong magnetic order, or give one to a crystal that really has none."], "caution": "Some of these results are doubtful; see the notes after them.", "structure": {"cell": {"a": 6.521, "c": 8.987}, "sites": [["Fe", "2d", "1/3", "2/3", 0.2582], ["Pd", "1a", 0, 0, 0], ["Br", "6g", -0.01, 0.3191, 0.1722], ["Cl", "2d", "1/3", "2/3", 0.4965]], "relaxed_in": "r²SCAN+U+rVV10 (U = 2.5 eV on Fe)", "starting_structure": "a calculated one from the Alexandria database"}, "ground_state": {"method": "r²SCAN+U+rVV10", "program": "dft", "energy_above_hull_meV_per_atom": 98, "magnetic_order": "ferrimagnetic"}, "notes_on_the_results": {"notes": ["Those differ slightly, which adds to the error of any difference between the runs, and can by itself fail a check.", "The calculation in r²SCAN+U+rVV10 (U = 2.5 eV on Fe) gave no ordering temperature. The couplings were to be fitted to the energies of collinear orders. 14 runs were made, in cells of up to 22 atoms, of which 7 are left out, for moments that changed their sizes or directions. The k-meshes have 12 to 24 points. That leaves too few to fix the couplings, so there are no values. Spins that turn over or change size with their order don't follow a Heisenberg model.", "The remaining notes are on the crystal's structure and ground state.", "The crystal has moments on Pd, which has no U, and in our tests on such compounds the gap in r²SCAN+U+rVV10 was typically a third of HSE06's."]}, "run_times": {"this_calculation": ["r²SCAN+U+rVV10 single point, 4 runs (spin-polarised): from 31 s (11 atoms, 24 k-points) to 55 s (22 atoms, 12 k-points) on 4 vCPUs (Intel Xeon), summing to 2.7 min.", "r²SCAN+U+rVV10 single point, 5 runs (22 atoms, 12 k-points, spin-polarised): 12 to 27 s each on 16 vCPUs (Intel Xeon), summing to 85 s.", "r²SCAN+U+rVV10 single point, 3 runs (spin-polarised): from 89 s (11 atoms, 24 k-points) to 2.9 min (22 atoms, 12 k-points) on 4 vCPUs (Intel Xeon), summing to 6.5 min.", "r²SCAN+U+rVV10 single point, 2 runs (22 atoms, 12 k-points, spin-polarised): 35 to 45 s each on 16 vCPUs (Intel Xeon).", "Together these used 81 vCPU-minutes."]}}